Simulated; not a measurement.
{"formula": "Y3InO6", "space_group": "Cmc2_1", "property": "effective masses", "method": {"name": "r²SCAN without spin–orbit coupling or phonons, as the bare bands' conductivity masses, averaged over each edge's carriers at 300 K", "program": "The DFT code and BoltzTraP2 26.3.1", "known_error": "In our tests against HSE06 with spin–orbit coupling, r²SCAN's mean masses were 8% off for the electrons of 12 semiconductors and 13% off for the holes of nine, which were mostly too light."}, "notes": ["A carrier's mass is the harmonic mean over directions.", "The distance to the next band is the least at one k-point, among the states within 0.1 eV of the edge.", "Coordinates of k are in the reciprocal axes of the conventional cell.", "The remaining notes are on the crystal's structure and ground state.", "The gap in r²SCAN is typically 20 to 30% too narrow, by our tests."], "values": {"electron_mass_mₑ": 0.5, "electron_masses_by_direction_mₑ": {"along c": 0.41, "along b": 0.55, "along a": 0.59}, "electron_density_of_states_mass_mₑ": 0.5, "effective_density_of_conduction_states_at_300_K_per_cm3": 8.8e+18, "conduction_bottom_at": "Γ", "distance_to_the_next_conduction_band_eV": 1.68, "hole_mass_mₑ": 2.9, "hole_masses_by_direction_mₑ": {"along c": 1.5, "along a": 4.3, "along b": 8.2}, "hole_density_of_states_mass_mₑ": 7.9, "effective_density_of_valence_states_at_300_K_per_cm3": 5.6e+20, "valence_top_at": "near k = (0.08, 0.67, 0)", "distance_to_the_next_valence_band_eV": 0.0}, "structure": {"cell": {"a": 8.9, "b": 11.124, "c": 5.56}, "sites": [["Y", "4a", 0, 0.1009, 0], ["Y", "8b", 0.1969, 0.3927, 0.0539], ["In", "4a", 0, 0.3209, 0.5692], ["O", "4a", 0, 0.2806, 0.2146], ["O", "4a", 0, 0.4756, 0.7862], ["O", "8b", 0.1608, 0.0187, 0.2756], ["O", "8b", 0.1637, 0.2349, 0.7743]], "relaxed_in": "r²SCAN", "starting_structure": "a calculated one from the Alexandria database"}, "ground_state": {"method": "r²SCAN", "program": "dft", "energy_above_hull_meV_per_atom": 57, "magnetic_order": "none"}, "notes_on_the_results": {"notes": ["The remaining notes are on the crystal's structure and ground state.", "Another structure of this formula, one built by analogy in space group R-3, lies 49 meV per atom below the crystal."]}, "run_times": {"this_property": ["r²SCAN single point with band energies, 6 runs (20 atoms, 36 k-points): from 12 s (bands at 44 k-points) to 45 s (bands at 246 k-points) on 16 vCPUs, summing to 2.9 min.", "r²SCAN single point with band energies (20 atoms, 36 k-points, bands at 1 k-point): 16 s on 4 vCPUs (AMD EPYC).", "BoltzTraP2, band interpolation and Boltzmann transport (20 atoms, 8 bands, 541 irreducible k-points): 18 s on 4 vCPUs (AMD EPYC).", "Together these used 49 vCPU-minutes."]}}